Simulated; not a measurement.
{"formula": "AgZnPS4", "space_group": "Pna2_1", "property": "point defect", "of": {"defect": "Al on Zn's site"}, "method": {"name": "DD-RSH-CAM supercell at one k-point, with the atoms held where r²SCAN left them after a search in PBEsol, and corrected for its size", "program": "VASP 6.6.1, with our DFT code for the band gap and the permittivities, and pydefect 0.10.1 for the correction", "known_error": "Seventeen donors' levels were 0.19 eV from measured ones on average, but the six deeper than 0.1 eV were 0.4 off and the worst 1.7."}, "notes": ["Charges from +1 to −3 were calculated, in a supercell of 56 atoms whose images lie 9.8 Å apart. There, at one mean-value k-point, away from Γ, VASP relaxed 19 defect structures with PBEsol, and then, with r²SCAN, the best at each charge that the defect held. A relaxation stops, often at its first step in the second functional, once it is predicted to gain under 4 meV more in the first or 8 meV in the second, and that gain is counted. One that runs out of steps may have up to 50 meV left. The size correction (after Kumagai and Oba) uses a static permittivity of 8.4 to 8.7 by axis.", "This Al has its usual valence at a charge of +1, so at −3 the last electrons may be trapped on the host's atoms beside it. Only the nearest neighbours are listed, so longer bonds may be left out.", "The remaining notes are on the crystal's structure and ground state.", "r²SCAN puts Cu's and Ag's filled d levels too high, so such a compound's gap is typically 0.6 to 1.1 eV too narrow, and can close."], "caution": "Some of these results are doubtful; see the notes after them.", "structure": {"cell": {"a": 12.589, "b": 7.609, "c": 6.117}, "sites": [["Ag", "4a", 0.0731, 0.2195, 0], ["Zn", "4a", 0.1589, 0.4846, 0.4966], ["P", "4a", 0.0952, 0.7314, 0.9945], ["S", "4a", 0.0624, 0.2326, 0.4133], ["S", "4a", 0.113, 0.7482, 0.3295], ["S", "4a", 0.168, 0.9465, 0.8549], ["S", "4a", 0.1696, 0.5099, 0.881]], "relaxed_in": "r²SCAN", "starting_structure": "a measured one from the Crystallography Open Database"}, "values": {"host_band_gap_eV": 3.92, "stable_charges": [1, -1, -3], "further_charges_may_be_stable": true, "transition_levels": [{"charges": "+1/-1", "above_valence_band_eV": 2.98, "below_conduction_band_eV": 0.94}, {"charges": "-1/-3", "above_valence_band_eV": 3.7, "below_conduction_band_eV": 0.22}]}, "ground_state": {"method": "r²SCAN", "program": "our DFT code", "energy_above_hull_meV_per_atom": 0, "magnetic_order": "none"}, "notes_on_the_results": {"notes": ["VASP then ran DD-RSH-CAM on five of the defect's structures and on the perfect cell, with the atoms held. Those are the states that were stable in r²SCAN or might become so, and the hybrid hasn't tested any other charge. The valence-band top is the perfect cell's highest level, moved by r²SCAN's step from its k-point to the true top, and the gap of 3.9 eV is DD-RSH-CAM's by our DFT code. DD-RSH-CAM's share of exact exchange falls from 100% at short range to 17% at long range, which is the inverse of the crystal's electronic permittivity, and is half way between at 0.4 Å.", "As the Fermi level rises through the gap, the defect's charge goes from +1 to −1, then −3. (+1/−1) lies 2.98 eV above the valence-band top and 0.94 eV below the conduction-band bottom. It takes more than one electron at once, but there the charge 0 lies 0.08 eV higher, so near that a negative U isn't shown. (−1/−3) lies 3.70 eV above the valence-band top and 0.22 eV below the conduction-band bottom. It takes more than one electron at once (negative U), and there the charge −2 lies 0.22 eV higher.", "Counting from the valence-band top, the study from r²SCAN's energies, in HSE06's gap of 3.4 eV, has (+1/−1) at 2.45 eV; (−1/−3) at 3.17 eV. That puts (+1/−1) 0.95 eV and (−1/−3) 0.22 eV below HSE06's conduction-band bottom.", "At a charge of +1, it has 4 S at 2.27 to 2.30 Å, where Zn had 4 S at 2.32 to 2.36 Å. At a charge of −1, it has 4 S at 2.09 to 2.32 Å, where Zn had 4 S at 2.32 to 2.36 Å, and lies 0.3 Å off the site, and one S atom has moved 0.7 Å off its site. At a charge of −3, it has 4 S at 2.13 to 2.40 Å, where Zn had 4 S at 2.32 to 2.36 Å, and lies 0.4 Å off the site, and 3 S atoms have moved 0.7 to 0.9 Å off their sites.", "That near the conduction-band bottom, and at so high a charge, (−1/−3) may not lie in the gap at all, given the error of the correction for the cell's size.", "In the study in r²SCAN, the last electron at a charge of −3 is bound hardly more deeply, if at all, than one that traps itself in the perfect crystal, which gains 0.32 eV with its self-interaction avoided. So it may belong or pass to the host, and that charge may not be stable."]}, "run_times": {"this_property": ["Our DFT code, r²SCAN DFPT permittivity and Born charges with their ground state (28 atoms, 36 k-points, further k-points of its own for the field's response): 1.7 min on 16 vCPUs (AMD EPYC).", "Our DFT code, RPA@r²SCAN dielectric matrix at one q-point with its ground state (28 atoms, 2 k-points, 2,444 empty bands, 100 eV screening cutoff): 2.7 min on 16 vCPUs (AMD EPYC).", "Our DFT code, DD-RSH-CAM single point (28 atoms, 18 k-points): 2.0 min on 32 vCPUs (AMD EPYC).", "Our DFT code, DD-RSH-CAM's screened stand-in single point with band energies (28 atoms, 18 k-points, bands at 5 k-points): 3.9 min on 32 vCPUs (AMD EPYC).", "Our DFT code, r²SCAN single point (28 atoms, 18 k-points): 26 s on 4 vCPUs (AMD EPYC).", "Our DFT code, HSE06 single point with band energies (28 atoms, 18 k-points, bands at 5 k-points): 3.5 min on 32 vCPUs (AMD EPYC).", "Our DFT code, r²SCAN single point with band energies (28 atoms, 32 k-points, bands at 4 k-points): 37 s on 4 vCPUs (AMD EPYC).", "Our DFT code, r²SCAN DFPT Γ-point phonons, permittivity and Born charges with their ground state (28 atoms, 36 k-points, further k-points of its own for the field's response): 5.1 min on 16 vCPUs (AMD EPYC).", "pydefect, finite-size charge corrections, 24 runs: 2 to 3 s each on 4 vCPUs, summing to 51 s.", "Its runs, timed or not, include those on the perfect crystal, and the semilocal search for the defect's structures."]}}